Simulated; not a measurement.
{"formula": "Ti2V", "space_group": "Cmmm", "property": "Bader charges", "method": {"name": "r²SCAN, with Bader's analysis of the density", "program": "our DFT code", "known_error": "In our tests on over 100 crystals, our DFT code's and VASP's mean charges of an element differed by 0.01 e in the median, and by about 0.3 e at most, in perchlorates, where our DFT code's match a calculation with all the electrons."}, "notes": ["Sites are numbered by element in the order of the structure's list, and are given only where an element's atoms differ by 0.05 e or more.", "A Bader charge is not an oxidation state: in a salt it's usually smaller, and in an alloy it also counts how the atoms share the space.", "Our own script averages the atoms' charges, and gives any maximum of the density on a bond between two like atoms of a non-metal or metalloid to those atoms.", "Electrons between the atoms, as in an electride, count as an atom's unless the density has a maximum there.", "The remaining notes are on the crystal's structure and ground state.", "r²SCAN can give a metal moments that are too large, or that the real one lacks, and can choose the wrong order.", "r²SCAN's large moments on V made several metals' volumes over 5% too large in our tests."], "caution": "The crystal's structure or ground state is in some doubt; see the notes after the results.", "values": {"mean_charges_e": {"Ti": 0.38, "V": -0.76}, "charges_of_unlike_sites_e": {"Ti1": 0.49, "Ti2": 0.47, "Ti3": 0.28}, "mean_basin_volumes_Å3": {"Ti": 15.1, "V": 19.6}}, "structure": {"cell": {"a": 4.524, "b": 9.785, "c": 4.491}, "sites": [["Ti", "2a", 0, 0, 0], ["Ti", "2c", 0.5, 0, 0.5], ["Ti", "4i", 0, 0.3251, 0], ["V", "4j", 0, 0.1656, 0.5]], "relaxed_in": "r²SCAN", "starting_structure": "a calculated one from the Open Quantum Materials Database"}, "ground_state": {"method": "r²SCAN", "program": "our DFT code", "energy_above_hull_meV_per_atom": 43, "magnetic_order": "antiferromagnetic"}, "notes_on_the_results": {"notes": ["The remaining notes are on the crystal's structure and ground state.", "The crystal's relaxation began in space group Pmmn with 12 atoms in the primitive cell, and ended within 0.03 Å of the higher symmetry of space group Cmmm."]}, "run_times": {"this_property": ["Our DFT code, r²SCAN single point with Bader charges (12 atoms, 432 k-points, spin-polarised): 69 s on 16 vCPUs (AMD EPYC)."]}}